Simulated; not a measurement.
{"formula": "Na2PdCr2O8", "space_group": "P-1", "property": "Bader charges", "method": {"name": "r²SCAN, with Bader's analysis of the density", "program": "our DFT code", "known_error": "In our tests on over 100 crystals, our DFT code's and VASP's mean charges of an element differed by 0.01 e in the median, and by about 0.3 e at most, in perchlorates, where our DFT code's match a calculation with all the electrons."}, "notes": ["Sites are numbered by element in the order of the structure's list, and are given only where an element's atoms differ by 0.05 e or more.", "A Bader charge is not an oxidation state: in a salt it's usually smaller, and in an alloy it also counts how the atoms share the space.", "Our own script averages the atoms' charges, and gives any maximum of the density on a bond between two like atoms of a non-metal or metalloid to those atoms.", "The remaining notes are on the crystal's structure and ground state.", "In our tests on compounds of Rh, Ir, Pd, Pt or Au with oxygen or a halogen, the gap in r²SCAN was typically 30 to 50% narrower than HSE06's, which may itself be too wide."], "caution": "The crystal's structure or ground state is in some doubt; see the notes after the results.", "structure": {"cell": {"a": 5.341, "b": 5.474, "c": 7.17, "alpha": 63.65, "beta": 90.77, "gamma": 73.31}, "sites": [["Na", "2i", 0.2367, 0.1858, 0.3278], ["Pd", "1a", 0, 0, 0], ["Cr", "2i", 0.3773, 0.3801, 0.769], ["O", "2i", 0.211, 0.7179, 0.6303], ["O", "2i", 0.2242, 0.2396, -0.0225], ["O", "2i", 0.3155, 0.6465, 0.1454], ["O", "2i", 0.3864, 0.2144, 0.6304]], "relaxed_in": "r²SCAN", "starting_structure": "a calculated one from the Open Quantum Materials Database"}, "values": {"mean_charges_e": {"Na": 0.9, "Pd": 1.05, "Cr": 2.19, "O": -0.9}, "charges_of_unlike_sites_e": {"O1": -0.87, "O2": -0.95, "O3": -0.93, "O4": -0.87}, "mean_basin_volumes_Å3": {"Na": 8.5, "Pd": 18.9, "Cr": 7.1, "O": 15.9}}, "ground_state": {"method": "r²SCAN", "program": "our DFT code", "energy_above_hull_meV_per_atom": 5, "magnetic_order": "none"}, "notes_on_the_results": {"notes": ["The remaining notes are on the crystal's structure and ground state.", "The crystal's relaxation moved far from the starting structure."]}, "run_times": {"this_property": ["Our DFT code, r²SCAN single point with Bader charges (13 atoms, 245 k-points): 17 s on 16 vCPUs (Intel Xeon)."]}}